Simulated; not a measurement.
{"conductor": "Mo (bcc)", "boundary": "Σ9 (114)[1-10] symmetric tilt boundary", "disorientation_deg": 38.9, "guest": "F", "series": ["The resistance that guests add to the Σ9 (114)[1-10] symmetric tilt boundary of Mo (bcc)", "The resistance that F adds to conductors' grain boundaries"], "method": "Landauer transmission at zero bias between two semi-infinite perfect crystals, from plane-wave PAW DFT in our DFT code, in r²SCAN, PBEsol and LAK (the meta-GGA of Lebeda, Aschebrock and Kümmel), all on one structure. The junction's potential comes from a slab of 67 atoms, with about 15 Å or more of each crystal, k-points that span 38 Å or more, a Gaussian smearing of 0.1 eV and no search for lower electronic states. The program then solved that slab again with Fermi–Dirac occupations at 300 K, on k-points that it chose for an error of 1% in the resistance (392 inequivalent ones in r²SCAN, where the table of runs counts the first run's). Each crystal's potential comes from a bulk run of its own. The plane waves fade out smoothly around 570 eV in r²SCAN, 510 eV in PBEsol and 570 eV in LAK. The conductance per area, G, is averaged over the electrons' energies at 300 K, with the atoms at rest, and is summed over 1,416 inequivalent k-points in r²SCAN, which the program refined. With G₁ and G₂ the perfect crystals' ballistic conductances, the specific resistance is 1/G − (1/G₁ + 1/G₂)/2, a formula that takes the arriving electrons' directions to be randomised. 1 fΩ m² is 10⁻¹⁵ Ω m². Those sizes and methods are of the cell with 4.75 guests per nm². The clean boundary has the same cutoffs, in its own repeat.", "structure_found_by": "The clean boundary is flat, ordered and at 0 K. 4,079 trials on interatomic potentials, ranked by the learned potential PET-MAD, proposed its forms. r²SCAN relaxed the best in a periodic bicrystal, whose boundaries are about 14 Å apart, and this is the lowest that ended soundly, or the simplest that ties with it. It was then set between two perfect crystals at r²SCAN's lattice, which were held at the offset of that bicrystal's grains, and r²SCAN relaxed the 20 Å between them again, in a slab with about 7 Å or more of each. At 1.19 guests per nm², a learned potential proposed the guest's sites, r²SCAN relaxed 7 of them, and the lowest sound one was taken. Each denser cell starts from that site in a smaller repeat, with no new search, so it needn't be the lowest form at its coverage, and whether it would form wasn't calculated. Every cell was relaxed as a bicrystal with guests at one of its two boundaries, whose grains could part and slide, and then between perfect crystals as the clean one was. The guests are an ordered array, and not a random one. The dilute guest had no moment over 0.1 μB, so no cell has spin.", "tests": "On 15 ordered grain boundaries in 11 conductors, 25 Å of each crystal in the slab changed the resistance by at most 0.5%. Relaxing a region about 10 Å thicker around each of those boundaries changed its resistance by at most 2%. As a second code, SIESTA with TBtrans repeated 200 of our smaller ordered boundaries in PBEsol, on the same structures and by the same formula. Of those, 95 had a guest, and 183 were drawn at random. It gave no result on 2 more. Our DFT code's whole resistance differed from SIESTA's by a median 1.3%, and by at most 20%. In seven null tests, in which the guest was the host's own atom in a shaken supercell, the resistance came within 1.5% of the clean boundary's, and our margin for a real change is twice that. Without the refined run, what the guests add in the main method moved by a median 0.2% of the clean boundary's resistance, and by at most 3%, in 51 cells of 19 cases. A null test at copper's coherent twin was then 3.6% off, so without that run the margin is 7% at a boundary that reflects under a tenth.", "lab_check": "We found no usable measurement of what a known amount of an impurity adds to a boundary's resistance. On elemental metals' clean boundaries this method missed its lab check, as in earlier studies, since real polycrystals resisted up to several times as much.", "the_dilute_site": {"about": "In r²SCAN, PBEsol and RPBE, on r²SCAN's structures, scaled to each method's lattice, at a fixed length and at 0 K. A negative energy favours the boundary over the guest's lowest site in the bulk. In 20 tests, twice the area moved such an energy by about 0.04 eV on average (3 to 6% of the mean size), and by 0.2 eV at most. The lab check above isn't of these energies.", "sort": "an added atom", "distance_from_the_boundary's_plane_A": 0.1, "segregation_energy_eV": {"r²SCAN": -2.78, "PBEsol": -2.66, "RPBE": -2.52}}, "by_coverage": [{"guests_per_nm2": 1.19, "guests'_spacing_along_their_rows_and_between_those_A": [8.9, 9.4], "results": {"r²SCAN": {"specific_resistance_fOhm_m2": 0.95, "conductance_per_fOhm_m2": 0.5672, "perfect_crystal's_ballistic_conductance_per_fOhm_m2": 1.23, "percent_of_channels_reflected": 53.9, "program's_estimate_of_the_k_sum's_error_in_the_conductance_percent": 0.7}, "PBEsol": {"specific_resistance_fOhm_m2": 0.895, "conductance_per_fOhm_m2": 0.5942, "perfect_crystal's_ballistic_conductance_per_fOhm_m2": 1.27, "percent_of_channels_reflected": 53.2, "program's_estimate_of_the_k_sum's_error_in_the_conductance_percent": 0.7}, "LAK": {"specific_resistance_fOhm_m2": 1.02, "conductance_per_fOhm_m2": 0.5365, "perfect_crystal's_ballistic_conductance_per_fOhm_m2": 1.19, "percent_of_channels_reflected": 54.7, "program's_estimate_of_the_k_sum's_error_in_the_conductance_percent": 0.8}}, "clean_boundary's_specific_resistance_fOhm_m2": {"r²SCAN": 0.891, "PBEsol": 0.842, "LAK": 0.956}, "added_resistance_fOhm_m2": {"r²SCAN": 0.059, "PBEsol": 0.054, "LAK": 0.064}, "added_as_percent_of_the_clean": {"r²SCAN": 7, "PBEsol": 6, "LAK": 7}, "agreement": "All 3 methods with a value have it raise the resistance, by 6% to 7%.", "in_r²SCAN": {"guest's_neighbours_within_1.25_times_its_shortest_bonds_A": {"Mo": [2.19, 2.23, 2.29, 2.32, 2.69, 2.69]}, "widening_over_the_clean_boundary_A": 0.09, "grains'_slide_from_the_start_A": 0.05, "largest_change_in_a_distance_under_3.5_A_from_the_start_A": 0.04, "guest's_Bader_charge_e": -0.82}}, {"guests_per_nm2": 2.37, "guests'_spacing_along_their_rows_and_between_those_A": [5.2, 8.1], "results": {"r²SCAN": {"specific_resistance_fOhm_m2": 0.996, "conductance_per_fOhm_m2": 0.5526, "perfect_crystal's_ballistic_conductance_per_fOhm_m2": 1.23, "percent_of_channels_reflected": 55.1, "program's_estimate_of_the_k_sum's_error_in_the_conductance_percent": 0.8}, "PBEsol": {"specific_resistance_fOhm_m2": 0.947, "conductance_per_fOhm_m2": 0.5757, "perfect_crystal's_ballistic_conductance_per_fOhm_m2": 1.27, "percent_of_channels_reflected": 54.5, "program's_estimate_of_the_k_sum's_error_in_the_conductance_percent": 0.8}, "LAK": {"specific_resistance_fOhm_m2": 1.07, "conductance_per_fOhm_m2": 0.5221, "perfect_crystal's_ballistic_conductance_per_fOhm_m2": 1.18, "percent_of_channels_reflected": 55.9, "program's_estimate_of_the_k_sum's_error_in_the_conductance_percent": 0.8}}, "clean_boundary's_specific_resistance_fOhm_m2": {"r²SCAN": 0.891, "PBEsol": 0.842, "LAK": 0.956}, "added_resistance_fOhm_m2": {"r²SCAN": 0.105, "PBEsol": 0.106, "LAK": 0.115}, "added_as_percent_of_the_clean": {"r²SCAN": 12, "PBEsol": 13, "LAK": 12}, "agreement": "All 3 methods with a value have it raise the resistance, by 12% to 13%.", "in_r²SCAN": {"guest's_neighbours_within_1.25_times_its_shortest_bonds_A": {"Mo": [2.15, 2.24, 2.28, 2.28, 2.72, 2.72]}, "widening_over_the_clean_boundary_A": 0.17, "grains'_slide_from_the_start_A": 0.12, "largest_change_in_a_distance_under_3.5_A_from_the_start_A": 0.17, "guest's_Bader_charge_e": -0.82}}, {"guests_per_nm2": 4.75, "guests'_spacing_along_their_rows_and_between_those_A": [4.5, 4.7], "results": {"r²SCAN": {"specific_resistance_fOhm_m2": 1.25, "conductance_per_fOhm_m2": 0.4854, "perfect_crystal's_ballistic_conductance_per_fOhm_m2": 1.23, "percent_of_channels_reflected": 60.5, "program's_estimate_of_the_k_sum's_error_in_the_conductance_percent": 0.8}, "PBEsol": {"specific_resistance_fOhm_m2": 1.17, "conductance_per_fOhm_m2": 0.5113, "perfect_crystal's_ballistic_conductance_per_fOhm_m2": 1.27, "percent_of_channels_reflected": 59.7, "program's_estimate_of_the_k_sum's_error_in_the_conductance_percent": 0.8}, "LAK": {"specific_resistance_fOhm_m2": 1.36, "conductance_per_fOhm_m2": 0.4537, "perfect_crystal's_ballistic_conductance_per_fOhm_m2": 1.19, "percent_of_channels_reflected": 61.7, "program's_estimate_of_the_k_sum's_error_in_the_conductance_percent": 0.8}}, "clean_boundary's_specific_resistance_fOhm_m2": {"r²SCAN": 0.891, "PBEsol": 0.842, "LAK": 0.956}, "added_resistance_fOhm_m2": {"r²SCAN": 0.356, "PBEsol": 0.326, "LAK": 0.404}, "added_as_percent_of_the_clean": {"r²SCAN": 40, "PBEsol": 39, "LAK": 42}, "agreement": "All 3 methods with a value have it raise the resistance, by 39% to 42%.", "in_r²SCAN": {"guest's_neighbours_within_1.25_times_its_shortest_bonds_A": {"Mo": [2.14, 2.16, 2.31, 2.32, 2.38]}, "widening_over_the_clean_boundary_A": 0.25, "grains'_slide_from_the_start_A": 0.11, "largest_change_in_a_distance_under_3.5_A_from_the_start_A": 0.38, "guest's_Bader_charge_e": -0.81}}], "the_boundary": {"about": "In r²SCAN, for the clean boundary in the periodic bicrystal. A bond joins atoms within 3.8 Å. An atom is disturbed if its neighbours lie, as a root mean square, over a tenth of the shortest bond from their places in either grain.", "lattice_constants_A": [3.151, 3.151, 3.151], "energy_J_m2": 2.092, "excess_volume_A3_per_A2": 0.28, "repeat's_area_A2": 21.1, "the_boundary's_plane_is": "no mirror or glide plane", "disturbed_atoms_per_nm2": 28.5, "net_bonds_missing_per_nm2": 14.2, "shortest_distances_A": {"bicrystal": {"Mo–Mo": 2.55}, "bulk": {"Mo–Mo": 2.73}}}, "structure_at_4.75_guests_per_nm2": {"guest's_place_among_the_atoms_between_counted_from_0": 14, "repeat_in_the_plane_A": [[4.4559, 0.0, 0.0], [-2.2279, 4.7262, 0.0]], "lower_crystal": {"fills_the_heights_below_A": 3.945, "vectors_A": [[-4.4559, 0.0, 0.0], [-2.2279, -4.7262, 0.0], [2.2279, 2.1005, 0.7426]], "atoms_A": [["Mo", -1.105, 3.719, 6.544]]}, "atoms_between_A": [["Mo", 3.35, 2.141, 4.316], ["Mo", 1.123, 4.238, 5.054], ["Mo", 1.123, 1.61, 5.8], ["Mo", -1.104, 3.709, 6.537], ["Mo", 3.35, 1.08, 7.3], ["Mo", 1.124, 3.19, 8.018], ["Mo", 1.127, 0.567, 8.77], ["Mo", -1.109, 2.672, 9.5], ["Mo", 3.338, 0.017, 10.278], ["Mo", 1.132, 2.146, 10.993], ["Mo", -1.116, 4.218, 11.667], ["Mo", 3.368, 1.596, 12.37], ["Mo", 0.51, 3.592, 13.851], ["Mo", 1.23, 1.228, 13.851], ["F", -1.837, 3.968, 13.851], ["Mo", 3.37, 1.597, 15.333], ["Mo", -1.113, 4.219, 16.036], ["Mo", 1.135, 2.147, 16.71], ["Mo", 3.341, 0.018, 17.425], ["Mo", -1.105, 2.673, 18.203], ["Mo", 1.131, 0.568, 18.933], ["Mo", 1.129, 3.191, 19.685], ["Mo", 3.355, 1.081, 20.403], ["Mo", -1.099, 3.711, 21.165], ["Mo", 1.128, 1.611, 21.902], ["Mo", 1.129, 4.24, 22.649], ["Mo", 3.356, 2.142, 23.387]], "upper_crystal": {"fills_the_heights_above_A": 23.758, "vectors_A": [[4.4559, 0.0, 0.0], [2.2279, 4.7262, 0.0], [-2.2279, -2.1005, 0.7426]], "atoms_A": [["Mo", 3.357, 1.095, 20.416]]}}, "run_times": ["r²SCAN relaxation between two leads, in our DFT code, 2 runs (44 to 45 atoms): 60 to 175 s each on 16 vCPUs (AMD EPYC).", "r²SCAN relaxation of a bicrystal and its third vector, in our DFT code, 2 runs (144 to 145 atoms): 20 to 21 s each on one H200.", "r²SCAN relaxation between two leads, in our DFT code, 2 runs (89 to 177 atoms): 26 to 27 s each on one H200.", "r²SCAN transmission in our DFT code, 2 runs (133 to 265 atoms): 486 to 6,864 s each on one H200.", "PBEsol transmission in our DFT code, 2 runs (133 to 265 atoms): 510 to 4,603 s each on one H200.", "LAK transmission in our DFT code, 3 runs (67 to 265 atoms): 312 to 5,099 s each on one H200.", "r²SCAN transmission in our DFT code, 2 runs (66 to 67 atoms): 13,393 to 19,907 s each on 32 vCPUs (AMD EPYC).", "PBEsol transmission in our DFT code, 2 runs (66 to 67 atoms): 9,040 to 13,377 s each on 32 vCPUs (AMD EPYC, Intel Xeon).", "LAK transmission in our DFT code (66 atoms): 8,804 s on 32 vCPUs (AMD EPYC).", "r²SCAN relaxation of a bicrystal and its third vector, in our DFT code, 4 runs (36 to 73 atoms): 79 to 285 s each on 16 vCPUs (AMD EPYC)."]}